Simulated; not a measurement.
{"formula": "Zn2Si2AsP3", "space_group": "C2", "property": "point defect", "of": {"defect": "Al on Zn's site"}, "method": {"name": "HSE06 supercell at one k-point, with the atoms held where r²SCAN left them after a search in PBEsol, and corrected for its size", "program": "VASP 6.6.1, with our DFT code for the band gap and the permittivities, and pydefect 0.10.1 for the correction", "known_error": "Twenty donors' levels were 0.13 eV from measured ones on average, but the eight deeper than 0.1 eV were 0.3 off and the worst 1.2."}, "notes": ["Charges from +1 to −1 were calculated, in a supercell of 48 atoms whose images lie 10.1 Å apart. There, at one k-point, VASP relaxed eight defect structures with PBEsol, and then, with r²SCAN, the best at each charge that the defect held. A relaxation stops, often at its first step in the second functional, once it is predicted to gain under 4 meV more in the first or 8 meV in the second, and that gain is counted. One that runs out of steps may have up to 50 meV left. The size correction (after Kumagai and Oba) uses a static permittivity of 11.5 to 11.6 by axis.", "A DX centre isn't ruled out, since the search has missed that deep state of charge −1 in other such donors. Only the nearest neighbours are listed, so longer bonds may be left out.", "A shallow level's depth isn't the hybrid's own, since the model takes its mass and permittivity from the study in r²SCAN.", "The remaining notes are on the crystal's structure and ground state.", "The gap in r²SCAN is typically 20 to 30% too narrow, by our tests."], "caution": "Some of these results are doubtful; see the notes after them.", "values": {"host_band_gap_eV": 1.9, "stable_charges": [1, 0], "transition_levels": [{"charges": "+1/0", "above_valence_band_eV": 1.86, "below_conduction_band_eV": 0.04, "kind": "shallow donor"}]}, "structure": {"cell": {"a": 11.867, "b": 5.424, "c": 5.443, "beta": 116.99}, "sites": [["Zn", "4c", 0.1287, 0, 0.8704], ["Si", "4c", 0.1269, 0.5136, 0.3824], ["As", "2a", 0, 0.2698, 0], ["P", "2b", 0, 0.7427, 0.5], ["P", "4c", 0.2499, 0.7595, 0.268]], "relaxed_in": "r²SCAN", "starting_structure": "a calculated one from the Materials Project"}, "ground_state": {"method": "r²SCAN", "program": "our DFT code", "energy_above_hull_meV_per_atom": 4, "magnetic_order": "none"}, "notes_on_the_results": {"notes": ["VASP then ran HSE06 on two of the defect's structures and on the perfect cell, with the atoms held. Those are the states that were stable in r²SCAN or might become so, and the hybrid hasn't tested any other charge. The valence-band top is the perfect cell's highest level, moved by r²SCAN's step from its k-point to the true top, and the gap of 1.9 eV is HSE06's by our DFT code.", "As the Fermi level rises through the gap, the defect's charge goes from +1 to 0. (+1/0) is shallow: no deeper state of its electron was found, and a hydrogen-like model with a calculated band mass of 0.36 free-electron masses binds it by roughly 0.037 eV. No negative state was found to be stable in the gap.", "Counting from the valence-band top, the study from r²SCAN's energies, in the same gap, has (+1/0) shallow, about 0.037 eV from its own band's edge by a hydrogen-like model.", "At a charge of +1, it has 3 P at 2.38 Å and 1 As at 2.44 Å, where Zn had 3 P at 2.37 Å and 1 As at 2.44 Å.", "In HSE06 some of the charge is in a band at a charge of 0, so that state is left out.", "These further numbers aren't settled. A state at a charge of 0 isn't counted, since some of the charge is in a band. If it is counted, then by HSE06's own states, at +1 and 0, (+1/0) lies 0.09 eV inside the conduction band. The energy of so spread an electron depends on the cell. At its one k-point, the perfect crystal's lowest empty level lies 0.52 eV above the conduction-band bottom, and the electron gains up to 0.14 eV by exchange with itself."]}, "run_times": {"this_property": ["Our DFT code, r²SCAN single point (8 atoms, 60 k-points): 5 s on 4 vCPUs (Intel Xeon).", "Our DFT code, HSE06 single point with band energies (8 atoms, 5×5×5 k-mesh, bands at 3 k-points): 59 s on 16 vCPUs (Intel Xeon).", "Our DFT code, r²SCAN single point with band energies (8 atoms, 128 k-points, bands at 4 k-points): 8 s on 4 vCPUs (Intel Xeon).", "Our DFT code, r²SCAN DFPT Γ-point phonons, permittivity and Born charges with their ground state (8 atoms, 128 k-points, 320-point k-mesh for the field's response in a reduced basis): 3.0 min on 16 vCPUs (Intel Xeon).", "pydefect, finite-size charge corrections, 8 runs: 2 to 3 s each on 4 vCPUs (AMD EPYC), summing to 17 s.", "Its runs, timed or not, include those on the perfect crystal, and the semilocal search for the defect's structures."]}}